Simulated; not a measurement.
{"property": "adsorption energy", "adsorbate": "RuO4", "adsorbate_name": "ruthenium tetroxide", "adsorbate_formula": "O4Ru", "surface": "TiN(111), with a full layer of O in the places of the next N", "series": ["Adsorption of compounds of Ru on TiN(111), with a full layer of O in the places of the next N, changing the ligands", "Adsorption of RuO4 on TiN(111), changing how the surface is ended"], "definition": "The energy of the slab with one adsorbate, less those of the relaxed clean slab and the free adsorbate, so that a negative one means binding. It has no zero-point, thermal or spin–orbit term.", "method": "Plane-wave PAW DFT, with a dipole correction and Gaussian smearing of 0.2 eV, extrapolated to none. r²SCAN+rVV10 relaxed the slabs at a cutoff of 570 eV with a shifted 2×2 mesh, and their energies are single points with a shifted 3×3 mesh. rev-vdW-DF2 and vdW-DF2 each relaxed the lowest structure and its references again, with no search of its own (so a looser form may be lower in it) and with the slab scaled to its own lattice, at 510 eV (570 for vdW-DF2). The free adsorbate is in a box, at Γ with 0.01 eV of smearing. The DFT code's cutoffs are the middle of a smooth edge, and its single points have its search for lower electronic states. Its runs with the adsorbate are spin-polarised, with a free moment.", "slab": "The slab was cut from the bulk crystal, with 7 atomic layers, of which 4 are Ti. The lowest 3 are held at the bulk's places. A held layer of O covers its back. Its cell has 48 Ti, 36 N and 24 O, and one adsorbate on one side, which is 1.08 per nm².", "search": "The learned potential PET-MAD with D3 and another learned potential proposed poses from 208 starts and 48 further moves. DFT took a few steps in 10 trials, and went on to relax 3. The search was for the whole molecule, and didn't look for its reactions, whose products may lie much lower. Starts were put in contact, so a barrier may lie between the gas and a structure here.", "known_errors": "This sort of face wasn't checked against measurements. On others r²SCAN+rVV10 mostly bound small adsorbates too strongly, with mean errors of 23% for atoms, radicals and CO on bare metals, 31% for other molecules there and 41% on bare conducting compounds. Against the RPA on its own structures, on Cu, Ru, Mo and TiN, r²SCAN+rVV10 bound molecules more strongly by 0.42 eV on average (44%, in 38 cases), and atoms and radicals by 0.45 eV (12%, in 17). rev-vdW-DF2 did so by 21% and 13%. In 70 random cases, two searches that were at least as thorough as this one differed by over 0.05 eV in five (by up to 1.2 eV, or about 50%), and in a sixth only one of them found a minimum with the molecule whole. So a lower structure is missed in a few per cent or more. In 25 cases, 1.3 to 2 times the area moved the energy by 0.02 eV on average (1%), and 0.19 at most. On ten metallic faces two more held layers moved CO's and O's energies by 0.06 eV on average (2%), and by 0.13 at most.", "notes": ["The full, ordered layer is an idealised ending."], "adsorption_energy_eV": {"r²SCAN+rVV10": -3.16, "rev-vdW-DF2": -2.44, "vdW-DF2": -4.31}, "agreement": "The 3 functionals agree on the sign. They span 1.87 eV, or 59% of r²SCAN+rVV10's value.", "in_r²SCAN+rVV10": {"geometry": {"about": "A bond here is a distance within 0.4 Å of the sum of two covalent radii, or 0.3 Å with H.", "binding": "2 of its O are each bonded to 1 Ti of the surface. Within the slab 6 Ti–N bonds opened.", "bonds_to_the_surface": {"adsorbate O (which had bonds to 1 Ru) to surface Ti (which had 3 N and 3 O among its neighbours)": {"ang": [1.73, 1.73], "bond_index_ICOBI": [1.33, 1.33]}}, "height_of_its_lowest_O_over_the_outermost_O_ang": 2.45, "its_most_changed_bonds_free_and_adsorbed_ang": {"Ru–O": [[1.682, 1.957], [1.682, 1.957], [1.682, 1.709], [1.682, 1.666]]}, "largest_move_in_the_slab_but_for_H_ang": {"Ti": 1.71}, "shortest_distance_to_its_periodic_images_ang": 8.06}, "parts_of_the_energy_eV": {"straining_the_slab": 4.45, "straining_the_adsorbate": 3.16, "joining_the_two_in_those_shapes": -10.77}, "rVV10's_term_within_the_whole_eV": -0.05, "bader_charges_e": {"net_on_the_adsorbate's_atoms": -1.35, "at_its_closest_bonds_before_and_after": {"adsorbate O (which had bonds to 1 Ru)": [-0.61, -0.99], "surface Ti (which had 3 N and 3 O among its neighbours)": [2.09, 2.22]}}, "dipole_of_the_free_adsorbate_debye": 0.0, "work_function_clean_and_covered_eV": [5.64, 5.96], "d_band_centre_of_the_clean_site_from_the_fermi_level_eV": {"Ti": 0.69}, "moments_muB": {"free_adsorbate": 0.0, "clean_slab": 0.0, "slab_with_the_adsorbate": 0.81, "of_which_on_the_adsorbate_by_hirshfeld": 0.74}, "vibrations": {"about": "Harmonic and unscaled. The slab is fixed but for atoms bonded to the adsorbate (unless 6.5 or more times as heavy as their partner), so some modes are partly the slab's. The zero-point change is with all of it fixed. The adsorbed list has only modes with over 12% of their kinetic energy on the adsorbate. Modes against the surface are rough, and those under 100 cm⁻¹ aren't listed.", "free_per_cm": [987, 986, 986, 966, 363, 363, 363, 336, 336], "adsorbed_per_cm": [968, 881, 793, 747, 461, 458, 437, 306, 254, 227, 220, 204, 147, 109], "change_of_zero_point_energy_on_adsorption_eV": -0.02}, "structure": {"about": "In Å, from the slab's nearest atom, with z along the outward normal.", "cell_ang": [[10.347, 0.0, 0.0], [-5.174, 8.961, 0.0], [0.0, 0.0, 26.0]], "adsorbate": ["Ru 0.91 -1.59 2.85", "O 0.11 -2.98 2.26", "O 2.50 -1.56 1.71", "O 0.14 -0.20 1.71", "O 1.11 -1.24 4.47"], "nearest_atoms_of_the_slab": ["Ti 0.00 0.00 0.00", "Ti 2.74 -1.58 0.00", "O 1.82 -0.02 -0.56", "O -0.79 -1.53 -0.70", "O 1.81 -3.03 -0.70", "O 4.49 -1.55 -0.63", "O -0.85 1.53 -0.63", "O -0.80 -4.54 -0.81", "Ti 0.14 -2.92 -1.83", "O 4.38 -4.51 -0.80", "N 0.96 1.47 -2.98", "N 3.57 -3.10 -3.00", "N 3.54 -0.01 -2.98"]}}, "as_the_other_functionals_relaxed_it": {"rev-vdW-DF2": {"lattice_longer_by_percent": 0.1, "bond_from_its_O_to_Ti_ang": 1.76}, "vdW-DF2": {"lattice_longer_by_percent": 2.5, "bond_from_its_O_to_Ti_ang": 1.76}}, "orbital_levels_from_the_vacuum_eV": {"about": "An empty level within 1.2 eV of the vacuum is left out.", "r²SCAN+rVV10": {"free_adsorbate": {"highest_filled": -9.23, "lowest_empty": -5.73}}}, "runs_below": "They are those on the slab with its adsorbate, and any that ran out of memory. The references' had like inputs, and are left out with their warnings. The first steps were stopped after six on purpose, which the DFT code can call a failure.", "run_times": ["relaxations with a learned potential, and not DFT (113 atoms): 32 s on one shared H100.", "search for poses with the learned potential PET-MAD-S 1.6.0 and D3 (113 atoms): 809 s on 16 vCPUs (Intel Xeon).", "r²SCAN+rVV10 first steps from several poses in the DFT code, 3 runs (113 atoms): 655 to 1,191 s each on 8 vCPUs (Intel Xeon).", "r²SCAN+rVV10 relaxation, 4 runs (113 atoms): 147 to 1,940 s each on 8 vCPUs (AMD EPYC, Intel Xeon).", "r²SCAN+rVV10 forces at displaced structures, for vibrations, in the DFT code (113 atoms): 3,188 s on 8 vCPUs (Intel Xeon).", "r²SCAN+rVV10 single point, 2 runs (113 atoms): 1,618 to 2,434 s each on 16 vCPUs (AMD EPYC, Intel Xeon).", "rev-vdW-DF2 relaxation (113 atoms): 417 s on 8 vCPUs (AMD EPYC).", "rev-vdW-DF2 single point (113 atoms): 1,113 s on 16 vCPUs (Intel Xeon).", "vdW-DF2 relaxation (113 atoms): 462 s on 8 vCPUs (AMD EPYC).", "vdW-DF2 single point (113 atoms): 835 s on 16 vCPUs (AMD EPYC).", "run in the DFT code that needed more memory: 1,233 s on 8 vCPUs (AMD EPYC).", "r²SCAN+rVV10 forces at displaced structures, for vibrations, in the DFT code (113 atoms): 6,455 s on 16 vCPUs (Intel Xeon)."]}